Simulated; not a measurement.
{"formula": "CsVOF4", "space_group": "Pnma", "property": "orbital make-up of the electronic states", "method": {"name": "r²SCAN, with Löwdin's projections of the states", "program": "our DFT code", "known_error": "In our tests on 61 crystals, our DFT code and VASP agreed within 0.05 eV on a centre and 1 point on a share nine times in ten, but another choice of orbitals often changes a share by 10 to 60% of itself, and typically moves a centre by 0.1 eV, or by 0.3 for an early metal's d and 0.7 for a metal's p."}, "notes": ["Our DFT code projects the states on free atoms' orbitals, made orthogonal by Löwdin's method, and our own script averages over energy, so counts and shares are approximate.", "A shell's centre is the mean energy of the middle 80% of its filled states, over all its element's atoms, and its marks are the means around their 10% and 90% points. Its count includes its share of the bonds, so a formally empty shell has one too.", "What a shell has below the lowest energy that is counted, as in the 2s bands of N, O and F, is left out, so its count can be short.", "Energies are from the valence-band top, and states are counted down to −12 eV, or −17 for Cs 5p. A shell may have gaps between its marks, so its centre is a mean and needn't be a level. Weight in a distant band can pull a mark far out, and the centre too.", "The shares of the highest filled and the lowest empty state are means over any states that are degenerate with them. Those within 0.3 eV can differ, since a flatter band nearby can outweigh that state.", "The rest of the states lies in shells that aren't named, such as most elements' outer s, or in no orbital, as between the atoms. Most metals' empty p shells aren't projected on, so their neighbours' counts and shares take in part of that weight.", "The empty d shell of Cs isn't projected on, so the other atoms' shares take in part of that weight.", "These states are calculated without spin–orbit coupling, which would split Cs 5p.", "The remaining notes are on the crystal's structure and ground state.", "In a chromate or an alkali metal's vanadate, the gap in r²SCAN can be too wide, as four were by 15 to 23% in our tests."], "caution": "The crystal's structure or ground state is in some doubt; see the notes after the results.", "structure": {"cell": {"a": 5.556, "b": 6.275, "c": 13.956}, "sites": [["Cs", "4c", 0.0087, 0.25, 0.1288], ["V", "4c", 0.5256, 0.25, 0.8564], ["O", "4c", 0.2597, 0.25, 0.5798], ["F", "4c", 0.1565, 0.25, 0.7646], ["F", "4c", 0.2934, 0.25, 0.9455], ["F", "8d", 0.0219, 0.0318, 0.3372]], "relaxed_in": "r²SCAN", "starting_structure": "a measured one from the Crystallography Open Database"}, "values": {"filled_shells": {"Cs 5p": {"electrons_per_atom": 6.0, "centre_eV": -4.07, "lower_mark_eV": -4.5, "upper_mark_eV": -2.6}, "V 3d": {"electrons_per_atom": 2.7, "centre_eV": -2.66, "lower_mark_eV": -3.7, "upper_mark_eV": -1.0}, "O 2p": {"electrons_per_atom": 4.5, "centre_eV": -0.99, "lower_mark_eV": -2.6, "upper_mark_eV": -0.1}, "F 2p": {"electrons_per_atom": 5.5, "centre_eV": -1.7, "lower_mark_eV": -3.4, "upper_mark_eV": -0.3}}, "shares_within_0.3_eV_of_the_valence_band_top_percent": {"F 2p": 55, "O 2p": 40, "V 3d": 4, "the rest": 1}, "shares_within_0.3_eV_of_the_conduction_band_bottom_percent": {"V 3d": 78, "F 2p": 19, "the rest": 2}, "shares_of_the_highest_filled_state_percent": {"F 2p": 61, "O 2p": 36, "V 3d": 2, "the rest": 1}, "shares_of_the_lowest_empty_state_percent": {"V 3d": 79, "F 2p": 19, "the rest": 3}}, "ground_state": {"method": "r²SCAN", "program": "our DFT code", "energy_above_hull_meV_per_atom": 0, "magnetic_order": "none"}, "notes_on_the_results": {"notes": ["The highest energy at which Cs 5p holds most of the states is −3.96 eV, and the next band begins 0.30 eV above that.", "The remaining notes are on the crystal's structure and ground state.", "The crystal's relaxation moved far from the starting structure."]}, "run_times": {"this_property": ["Our DFT code, r²SCAN single point with density of states (28 atoms, 60 k-points, 360-point k-mesh for the density of states): 48 s on 16 vCPUs (AMD EPYC)."]}}